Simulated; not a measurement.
{"series": "Gases splitting across B–N in amorphous sp²-bonded BN", "what_changes": "the gas", "about": "These values are gathered from the members' own records, and the series may have further members that aren't given here. A pair of members is compared in the methods that have both. The methods disagree on it if two put it in opposite orders, each by more than any stated margin, and it's otherwise too close to tell if one is within that margin. Signs are counted likewise. A percentage is null where the mean size is within the margin. Agreement between methods doesn't show that they're right.", "quantities": [{"quantity": "the lowest top over the free gas, in eV", "methods_and_checks": ["Plane-wave PAW DFT in VASP 6.6.1, at Γ, in periodic amorphous cells with no surface, which a learned potential quenched or annealed and DFT relaxed. The learned potential PET-MAD searched the bonds, and r²SCAN+rVV10 repeated a few. The other methods are single points at its structures. A molecule H–Y splits across a bond M–X, to give M–Y and X–H. It reacts, with no second one to help it, and energies have no zero-point term. A top is a path's highest saddle, and its barrier counts from the lowest minimum found before it, inside the film. A lowest value is among the few bonds that DFT repeated, and a typical one is a mean over about three near the potential's median. Energies over the free gas include the strain of making room in a cell of fixed volume, which a surface would spare, and which can outweigh the bonds' own energies in a dense film or for a large molecule. At a metal, Y usually ends among several cations, of which M is only one and needn't be the nearest, so a film's different bonds can give much the same products. In a silicate X may have no second Si, so that the reaction there cuts no bridge between two Si. These reactions missed our thin check against measurements: the lowest energies of reaction were about 1.1 eV (530%) too low, the measured ones lay between our lowest and typical ones, and one of three orders was wrong. In small molecules all four functionals put such tops about 0.2 eV (15%) under CCSD(T)'s, so their agreement doesn't bound the error. A typical value is also unsure by about 0.2 eV (11 to 27%), from the choice of bonds. In films with a metal, a harder search moved values by up to 0.4 eV (about half their size), and a large molecule's typical ones by far more."], "members": [{"member": "H₂", "r²SCAN+rVV10": 0.19, "r²SCAN": 0.3, "rev-vdW-DF2": 0.18, "PBE0-D3(BJ)": 0.12}, {"member": "NH₃", "r²SCAN+rVV10": -1.13, "r²SCAN": -0.82, "rev-vdW-DF2": -1.25, "PBE0-D3(BJ)": -1.14}, {"member": "HF", "note": "Of the 6 bonds studied, the molecule splits at another bond first at 2 and falls apart with no barrier once it's put there at 1. The lowest start with no barrier lies about 1.5 eV over the free gas, in r²SCAN+rVV10. By the potential, the molecule splits at another bond first at 4 of 24 random bonds, so it may have easier ways to react.", "r²SCAN+rVV10": -0.64, "r²SCAN": -0.45, "rev-vdW-DF2": -0.53, "PBE0-D3(BJ)": -0.44}, {"member": "H₂S", "r²SCAN+rVV10": 0.11, "r²SCAN": 0.53, "rev-vdW-DF2": -0.1, "PBE0-D3(BJ)": 0.09}, {"member": "HCl", "note": "Of the 6 bonds studied, the molecule splits at another bond first at 3 and falls apart with no barrier once it's put there at 1. The lowest start with no barrier lies about 0.5 eV under the free gas, in r²SCAN+rVV10. By the potential, the molecule splits at another bond first at 5 of 24 random bonds, so it may have easier ways to react.", "r²SCAN+rVV10": -0.54, "r²SCAN": -0.2, "rev-vdW-DF2": -0.49, "PBE0-D3(BJ)": -0.45}, {"member": "HBr", "note": "Of the 6 bonds studied, the molecule splits at another bond first at 3 and falls apart with no barrier once it's put there at 1. The lowest start with no barrier lies about 0.5 eV under the free gas, in r²SCAN+rVV10. By the potential, the molecule splits at another bond first at 6 of 24 random bonds, so it may have easier ways to react."}], "agreement": {"margin": 0.1, "all methods": {"on_each_member's_sign": {"agree": 4, "disagree": 0, "too_close_to_tell": 1}, "on_each_pair's_order": {"agree": 8, "disagree": 1, "too_close_to_tell": 1}}, "r²SCAN against r²SCAN+rVV10": {"on_each_member's_sign": {"agree": 5, "disagree": 0}, "on_each_pair's_order": {"agree": 8, "disagree": 0, "too_close_to_tell": 2}, "mean_difference": 0.274, "mean_absolute_difference_as_percent_of_the_mean_size": 52.5, "mean_absolute_difference_in_changes_between_members_as_percent_of_their_mean_size": 22.7}, "rev-vdW-DF2 against r²SCAN+rVV10": {"on_each_member's_sign": {"agree": 4, "disagree": 0, "too_close_to_tell": 1}, "on_each_pair's_order": {"agree": 8, "disagree": 0, "too_close_to_tell": 2}, "mean_difference": -0.036, "mean_absolute_difference_as_percent_of_the_mean_size": 19.2, "mean_absolute_difference_in_changes_between_members_as_percent_of_their_mean_size": 23.9}, "PBE0-D3(BJ) against r²SCAN+rVV10": {"on_each_member's_sign": {"agree": 4, "disagree": 0, "too_close_to_tell": 1}, "on_each_pair's_order": {"agree": 8, "disagree": 0, "too_close_to_tell": 2}, "mean_difference": 0.038, "mean_absolute_difference_as_percent_of_the_mean_size": 14.9, "mean_absolute_difference_in_changes_between_members_as_percent_of_their_mean_size": 19.2}}}, {"quantity": "the barrier at the bond with the lowest top, in eV", "methods_and_checks": ["Plane-wave PAW DFT in VASP 6.6.1, at Γ, in periodic amorphous cells with no surface, which a learned potential quenched or annealed and DFT relaxed. The learned potential PET-MAD searched the bonds, and r²SCAN+rVV10 repeated a few. The other methods are single points at its structures. A molecule H–Y splits across a bond M–X, to give M–Y and X–H. It reacts, with no second one to help it, and energies have no zero-point term. A top is a path's highest saddle, and its barrier counts from the lowest minimum found before it, inside the film. A lowest value is among the few bonds that DFT repeated, and a typical one is a mean over about three near the potential's median. Energies over the free gas include the strain of making room in a cell of fixed volume, which a surface would spare, and which can outweigh the bonds' own energies in a dense film or for a large molecule. At a metal, Y usually ends among several cations, of which M is only one and needn't be the nearest, so a film's different bonds can give much the same products. In a silicate X may have no second Si, so that the reaction there cuts no bridge between two Si. These reactions missed our thin check against measurements: the lowest energies of reaction were about 1.1 eV (530%) too low, the measured ones lay between our lowest and typical ones, and one of three orders was wrong. In small molecules all four functionals put such tops about 0.2 eV (15%) under CCSD(T)'s, so their agreement doesn't bound the error. A typical value is also unsure by about 0.2 eV (11 to 27%), from the choice of bonds. In films with a metal, a harder search moved values by up to 0.4 eV (about half their size), and a large molecule's typical ones by far more."], "members": [{"member": "H₂", "r²SCAN+rVV10": 0.37, "r²SCAN": 0.36, "rev-vdW-DF2": 0.37, "PBE0-D3(BJ)": 0.31}, {"member": "NH₃", "r²SCAN+rVV10": 0.23, "r²SCAN": 0.24, "rev-vdW-DF2": 0.14, "PBE0-D3(BJ)": 0.25}, {"member": "HF", "note": "Of the 6 bonds studied, the molecule splits at another bond first at 2 and falls apart with no barrier once it's put there at 1. By the potential, the molecule splits at another bond first at 4 of 24 random bonds, so it may have easier ways to react.", "r²SCAN+rVV10": 0.04, "r²SCAN": 0.04, "rev-vdW-DF2": 0.02, "PBE0-D3(BJ)": 0.06}, {"member": "H₂S", "r²SCAN+rVV10": 0.64, "r²SCAN": 0.65, "rev-vdW-DF2": 0.43, "PBE0-D3(BJ)": 0.59}, {"member": "HCl", "note": "Of the 6 bonds studied, the molecule splits at another bond first at 3 and falls apart with no barrier once it's put there at 1. By the potential, the molecule splits at another bond first at 5 of 24 random bonds, so it may have easier ways to react.", "r²SCAN+rVV10": 0.02, "r²SCAN": 0.02, "rev-vdW-DF2": 0.03, "PBE0-D3(BJ)": 0.05}, {"member": "HBr", "note": "Of the 6 bonds studied, the molecule splits at another bond first at 3 and falls apart with no barrier once it's put there at 1. By the potential, the molecule splits at another bond first at 6 of 24 random bonds, so it may have easier ways to react."}], "agreement": {"margin": 0.1, "all methods": {"on_each_member's_sign": {"agree": 3, "disagree": 0, "too_close_to_tell": 2}, "on_each_pair's_order": {"agree": 7, "disagree": 0, "too_close_to_tell": 3}}, "r²SCAN against r²SCAN+rVV10": {"on_each_member's_sign": {"agree": 3, "disagree": 0, "too_close_to_tell": 2}, "on_each_pair's_order": {"agree": 9, "disagree": 0, "too_close_to_tell": 1}, "mean_difference": 0.002, "mean_absolute_difference_as_percent_of_the_mean_size": 2.3, "mean_absolute_difference_in_changes_between_members_as_percent_of_their_mean_size": 3.2}, "rev-vdW-DF2 against r²SCAN+rVV10": {"on_each_member's_sign": {"agree": 3, "disagree": 0, "too_close_to_tell": 2}, "on_each_pair's_order": {"agree": 8, "disagree": 0, "too_close_to_tell": 2}, "mean_difference": -0.062, "mean_absolute_difference_as_percent_of_the_mean_size": 25.4, "mean_absolute_difference_in_changes_between_members_as_percent_of_their_mean_size": 33.8}, "PBE0-D3(BJ) against r²SCAN+rVV10": {"on_each_member's_sign": {"agree": 3, "disagree": 0, "too_close_to_tell": 2}, "on_each_pair's_order": {"agree": 8, "disagree": 0, "too_close_to_tell": 2}, "mean_difference": -0.008, "mean_absolute_difference_as_percent_of_the_mean_size": 13.8, "mean_absolute_difference_in_changes_between_members_as_percent_of_their_mean_size": 15.9}}}, {"quantity": "the lowest energy of reaction, in eV", "methods_and_checks": ["Plane-wave PAW DFT in VASP 6.6.1, at Γ, in periodic amorphous cells with no surface, which a learned potential quenched or annealed and DFT relaxed. The learned potential PET-MAD searched the bonds, and r²SCAN+rVV10 repeated a few. The other methods are single points at its structures. A molecule H–Y splits across a bond M–X, to give M–Y and X–H. It reacts, with no second one to help it, and energies have no zero-point term. A top is a path's highest saddle, and its barrier counts from the lowest minimum found before it, inside the film. A lowest value is among the few bonds that DFT repeated, and a typical one is a mean over about three near the potential's median. Energies over the free gas include the strain of making room in a cell of fixed volume, which a surface would spare, and which can outweigh the bonds' own energies in a dense film or for a large molecule. At a metal, Y usually ends among several cations, of which M is only one and needn't be the nearest, so a film's different bonds can give much the same products. In a silicate X may have no second Si, so that the reaction there cuts no bridge between two Si. These reactions missed our thin check against measurements: the lowest energies of reaction were about 1.1 eV (530%) too low, the measured ones lay between our lowest and typical ones, and one of three orders was wrong. In small molecules all four functionals put such tops about 0.2 eV (15%) under CCSD(T)'s, so their agreement doesn't bound the error. A typical value is also unsure by about 0.2 eV (11 to 27%), from the choice of bonds. In films with a metal, a harder search moved values by up to 0.4 eV (about half their size), and a large molecule's typical ones by far more."], "members": [{"member": "H₂", "r²SCAN+rVV10": -2.55, "r²SCAN": -2.46, "rev-vdW-DF2": -2.38, "PBE0-D3(BJ)": -2.67}, {"member": "NH₃", "r²SCAN+rVV10": -2.81, "r²SCAN": -2.52, "rev-vdW-DF2": -2.63, "PBE0-D3(BJ)": -2.88}, {"member": "HF", "r²SCAN+rVV10": -3.8, "r²SCAN": -3.64, "rev-vdW-DF2": -3.54, "PBE0-D3(BJ)": -3.72}, {"member": "H₂S", "r²SCAN+rVV10": -2.03, "r²SCAN": -1.64, "rev-vdW-DF2": -2.01, "PBE0-D3(BJ)": -2.15}, {"member": "HCl", "r²SCAN+rVV10": -2.53, "r²SCAN": -2.2, "rev-vdW-DF2": -2.36, "PBE0-D3(BJ)": -2.64}, {"member": "HBr", "r²SCAN+rVV10": -2.03, "r²SCAN": -1.65, "rev-vdW-DF2": -2.0, "PBE0-D3(BJ)": -2.15}], "agreement": {"margin": 0.1, "all methods": {"on_each_member's_sign": {"agree": 6, "disagree": 0}, "on_each_pair's_order": {"agree": 12, "disagree": 0, "too_close_to_tell": 3}}, "r²SCAN against r²SCAN+rVV10": {"on_each_member's_sign": {"agree": 6, "disagree": 0}, "on_each_pair's_order": {"agree": 12, "disagree": 0, "too_close_to_tell": 3}, "mean_difference": 0.273, "mean_absolute_difference_as_percent_of_the_mean_size": 10.4, "mean_absolute_difference_in_changes_between_members_as_percent_of_their_mean_size": 19.6}, "rev-vdW-DF2 against r²SCAN+rVV10": {"on_each_member's_sign": {"agree": 6, "disagree": 0}, "on_each_pair's_order": {"agree": 13, "disagree": 0, "too_close_to_tell": 2}, "mean_difference": 0.138, "mean_absolute_difference_as_percent_of_the_mean_size": 5.3, "mean_absolute_difference_in_changes_between_members_as_percent_of_their_mean_size": 14.7}, "PBE0-D3(BJ) against r²SCAN+rVV10": {"on_each_member's_sign": {"agree": 6, "disagree": 0}, "on_each_pair's_order": {"agree": 13, "disagree": 0, "too_close_to_tell": 2}, "mean_difference": -0.0767, "mean_absolute_difference_as_percent_of_the_mean_size": 3.9, "mean_absolute_difference_in_changes_between_members_as_percent_of_their_mean_size": 10.3}}}, {"quantity": "a typical top over the free gas, in eV", "methods_and_checks": ["Plane-wave PAW DFT in VASP 6.6.1, at Γ, in periodic amorphous cells with no surface, which a learned potential quenched or annealed and DFT relaxed. The learned potential PET-MAD searched the bonds, and r²SCAN+rVV10 repeated a few. The other methods are single points at its structures. A molecule H–Y splits across a bond M–X, to give M–Y and X–H. It reacts, with no second one to help it, and energies have no zero-point term. A top is a path's highest saddle, and its barrier counts from the lowest minimum found before it, inside the film. A lowest value is among the few bonds that DFT repeated, and a typical one is a mean over about three near the potential's median. Energies over the free gas include the strain of making room in a cell of fixed volume, which a surface would spare, and which can outweigh the bonds' own energies in a dense film or for a large molecule. At a metal, Y usually ends among several cations, of which M is only one and needn't be the nearest, so a film's different bonds can give much the same products. In a silicate X may have no second Si, so that the reaction there cuts no bridge between two Si. These reactions missed our thin check against measurements: the lowest energies of reaction were about 1.1 eV (530%) too low, the measured ones lay between our lowest and typical ones, and one of three orders was wrong. In small molecules all four functionals put such tops about 0.2 eV (15%) under CCSD(T)'s, so their agreement doesn't bound the error. A typical value is also unsure by about 0.2 eV (11 to 27%), from the choice of bonds. In films with a metal, a harder search moved values by up to 0.4 eV (about half their size), and a large molecule's typical ones by far more."], "members": [{"member": "H₂", "note": "It's over 3 bonds. M and X stay bonded at 2 of them.", "r²SCAN+rVV10": 1.94, "r²SCAN": 2.04, "rev-vdW-DF2": 1.92, "PBE0-D3(BJ)": 1.82}, {"member": "NH₃", "note": "It's over 3 bonds. M and X stay bonded at 1 of them.", "r²SCAN+rVV10": 1.78, "r²SCAN": 2.08, "rev-vdW-DF2": 1.69, "PBE0-D3(BJ)": 1.69}, {"member": "HF", "note": "Of the 3 typical bonds studied, the molecule falls apart with no barrier once it's put there at 1 and splits at another bond first at 1."}, {"member": "H₂S", "note": "It's over 3 bonds. M and X stay bonded at 1 of them. A doubt at one of them: The path's own end is only 0.14 eV under its top, so the way on to the products' lowest form may pass higher.", "r²SCAN+rVV10": 2.0, "r²SCAN": 2.42, "rev-vdW-DF2": 1.94, "PBE0-D3(BJ)": 1.91}, {"member": "HCl", "note": "Of the 3 typical bonds studied, the molecule splits at another bond first at 2."}, {"member": "HBr", "note": "It's over 2 bonds. The potential found a path of this reaction's own at only 11 of 24 random bonds. Of the 3 typical bonds studied, the molecule splits at another bond first at 1.", "r²SCAN+rVV10": 2.55, "r²SCAN": 3.0, "rev-vdW-DF2": 2.35, "PBE0-D3(BJ)": 2.51}], "agreement": {"margin": 0.1, "all methods": {"on_each_member's_sign": {"agree": 4, "disagree": 0}, "on_each_pair's_order": {"agree": 4, "disagree": 0, "too_close_to_tell": 2}}, "r²SCAN against r²SCAN+rVV10": {"on_each_member's_sign": {"agree": 4, "disagree": 0}, "on_each_pair's_order": {"agree": 4, "disagree": 0, "too_close_to_tell": 2}, "mean_difference": 0.318, "mean_absolute_difference_as_percent_of_the_mean_size": 15.4, "mean_absolute_difference_in_changes_between_members_as_percent_of_their_mean_size": 49.4}, "rev-vdW-DF2 against r²SCAN+rVV10": {"on_each_member's_sign": {"agree": 4, "disagree": 0}, "on_each_pair's_order": {"agree": 5, "disagree": 0, "too_close_to_tell": 1}, "mean_difference": -0.0925, "mean_absolute_difference_as_percent_of_the_mean_size": 4.5, "mean_absolute_difference_in_changes_between_members_as_percent_of_their_mean_size": 24.1}, "PBE0-D3(BJ) against r²SCAN+rVV10": {"on_each_member's_sign": {"agree": 4, "disagree": 0}, "on_each_pair's_order": {"agree": 5, "disagree": 0, "too_close_to_tell": 1}, "mean_difference": -0.085, "mean_absolute_difference_as_percent_of_the_mean_size": 4.1, "mean_absolute_difference_in_changes_between_members_as_percent_of_their_mean_size": 10.1}}}, {"quantity": "a typical barrier, in eV", "methods_and_checks": ["Plane-wave PAW DFT in VASP 6.6.1, at Γ, in periodic amorphous cells with no surface, which a learned potential quenched or annealed and DFT relaxed. The learned potential PET-MAD searched the bonds, and r²SCAN+rVV10 repeated a few. The other methods are single points at its structures. A molecule H–Y splits across a bond M–X, to give M–Y and X–H. It reacts, with no second one to help it, and energies have no zero-point term. A top is a path's highest saddle, and its barrier counts from the lowest minimum found before it, inside the film. A lowest value is among the few bonds that DFT repeated, and a typical one is a mean over about three near the potential's median. Energies over the free gas include the strain of making room in a cell of fixed volume, which a surface would spare, and which can outweigh the bonds' own energies in a dense film or for a large molecule. At a metal, Y usually ends among several cations, of which M is only one and needn't be the nearest, so a film's different bonds can give much the same products. In a silicate X may have no second Si, so that the reaction there cuts no bridge between two Si. These reactions missed our thin check against measurements: the lowest energies of reaction were about 1.1 eV (530%) too low, the measured ones lay between our lowest and typical ones, and one of three orders was wrong. In small molecules all four functionals put such tops about 0.2 eV (15%) under CCSD(T)'s, so their agreement doesn't bound the error. A typical value is also unsure by about 0.2 eV (11 to 27%), from the choice of bonds. In films with a metal, a harder search moved values by up to 0.4 eV (about half their size), and a large molecule's typical ones by far more."], "members": [{"member": "H₂", "note": "It's over 3 bonds. M and X stay bonded at 2 of them.", "r²SCAN+rVV10": 1.59, "r²SCAN": 1.58, "rev-vdW-DF2": 1.58, "PBE0-D3(BJ)": 1.52}, {"member": "NH₃", "note": "It's over 3 bonds. M and X stay bonded at 1 of them.", "r²SCAN+rVV10": 2.23, "r²SCAN": 2.22, "rev-vdW-DF2": 2.12, "PBE0-D3(BJ)": 2.16}, {"member": "HF", "note": "Of the 3 typical bonds studied, the molecule falls apart with no barrier once it's put there at 1 and splits at another bond first at 1."}, {"member": "H₂S", "note": "It's over 3 bonds. M and X stay bonded at 1 of them. A doubt at one of them: The path's own end is only 0.14 eV under its top, so the way on to the products' lowest form may pass higher.", "r²SCAN+rVV10": 2.22, "r²SCAN": 2.22, "rev-vdW-DF2": 2.13, "PBE0-D3(BJ)": 2.16}, {"member": "HCl", "note": "Of the 3 typical bonds studied, the molecule splits at another bond first at 2."}, {"member": "HBr", "note": "It's over 2 bonds. The potential found a path of this reaction's own at only 11 of 24 random bonds. Of the 3 typical bonds studied, the molecule splits at another bond first at 1.", "r²SCAN+rVV10": 2.32, "r²SCAN": 2.34, "rev-vdW-DF2": 2.1, "PBE0-D3(BJ)": 2.35}], "agreement": {"margin": 0.1, "all methods": {"on_each_member's_sign": {"agree": 4, "disagree": 0}, "on_each_pair's_order": {"agree": 3, "disagree": 0, "too_close_to_tell": 3}}, "r²SCAN against r²SCAN+rVV10": {"on_each_member's_sign": {"agree": 4, "disagree": 0}, "on_each_pair's_order": {"agree": 3, "disagree": 0, "too_close_to_tell": 3}, "mean_difference": 0.0, "mean_absolute_difference_as_percent_of_the_mean_size": 0.5, "mean_absolute_difference_in_changes_between_members_as_percent_of_their_mean_size": 4.5}, "rev-vdW-DF2 against r²SCAN+rVV10": {"on_each_member's_sign": {"agree": 4, "disagree": 0}, "on_each_pair's_order": {"agree": 3, "disagree": 0, "too_close_to_tell": 3}, "mean_difference": -0.107, "mean_absolute_difference_as_percent_of_the_mean_size": 5.1, "mean_absolute_difference_in_changes_between_members_as_percent_of_their_mean_size": 29.5}, "PBE0-D3(BJ) against r²SCAN+rVV10": {"on_each_member's_sign": {"agree": 4, "disagree": 0}, "on_each_pair's_order": {"agree": 3, "disagree": 0, "too_close_to_tell": 3}, "mean_difference": -0.0425, "mean_absolute_difference_as_percent_of_the_mean_size": 2.8, "mean_absolute_difference_in_changes_between_members_as_percent_of_their_mean_size": 14.1}}}, {"quantity": "a typical energy of reaction, in eV", "methods_and_checks": ["Plane-wave PAW DFT in VASP 6.6.1, at Γ, in periodic amorphous cells with no surface, which a learned potential quenched or annealed and DFT relaxed. The learned potential PET-MAD searched the bonds, and r²SCAN+rVV10 repeated a few. The other methods are single points at its structures. A molecule H–Y splits across a bond M–X, to give M–Y and X–H. It reacts, with no second one to help it, and energies have no zero-point term. A top is a path's highest saddle, and its barrier counts from the lowest minimum found before it, inside the film. A lowest value is among the few bonds that DFT repeated, and a typical one is a mean over about three near the potential's median. Energies over the free gas include the strain of making room in a cell of fixed volume, which a surface would spare, and which can outweigh the bonds' own energies in a dense film or for a large molecule. At a metal, Y usually ends among several cations, of which M is only one and needn't be the nearest, so a film's different bonds can give much the same products. In a silicate X may have no second Si, so that the reaction there cuts no bridge between two Si. These reactions missed our thin check against measurements: the lowest energies of reaction were about 1.1 eV (530%) too low, the measured ones lay between our lowest and typical ones, and one of three orders was wrong. In small molecules all four functionals put such tops about 0.2 eV (15%) under CCSD(T)'s, so their agreement doesn't bound the error. A typical value is also unsure by about 0.2 eV (11 to 27%), from the choice of bonds. In films with a metal, a harder search moved values by up to 0.4 eV (about half their size), and a large molecule's typical ones by far more."], "members": [{"member": "H₂", "note": "It's over 3 bonds. M and X stay bonded at 2 of them.", "r²SCAN+rVV10": 0.45, "r²SCAN": 0.55, "rev-vdW-DF2": 0.49, "PBE0-D3(BJ)": 0.33}, {"member": "NH₃", "note": "It's over 3 bonds. M and X stay bonded at 1 of them.", "r²SCAN+rVV10": 0.0, "r²SCAN": 0.31, "rev-vdW-DF2": -0.06, "PBE0-D3(BJ)": -0.1}, {"member": "HF", "note": "It's over 3 bonds. The potential found a path of this reaction's own at only 15 of 24 random bonds. M and X stay bonded at 1 of them.", "r²SCAN+rVV10": -0.77, "r²SCAN": -0.59, "rev-vdW-DF2": -0.59, "PBE0-D3(BJ)": -0.66}, {"member": "H₂S", "note": "It's over 3 bonds. M and X stay bonded at 1 of them.", "r²SCAN+rVV10": 0.67, "r²SCAN": 1.09, "rev-vdW-DF2": 0.68, "PBE0-D3(BJ)": 0.53}, {"member": "HCl", "note": "It's over 3 bonds. The potential found a path of this reaction's own at only 13 of 24 random bonds.", "r²SCAN+rVV10": 0.36, "r²SCAN": 0.7, "rev-vdW-DF2": 0.39, "PBE0-D3(BJ)": 0.36}, {"member": "HBr", "note": "It's over 3 bonds. The potential found a path of this reaction's own at only 11 of 24 random bonds. M and X stay bonded at 1 of them.", "r²SCAN+rVV10": 1.39, "r²SCAN": 1.82, "rev-vdW-DF2": 1.32, "PBE0-D3(BJ)": 1.3}], "agreement": {"margin": 0.1, "all methods": {"on_each_member's_sign": {"agree": 5, "disagree": 0, "too_close_to_tell": 1}, "on_each_pair's_order": {"agree": 14, "disagree": 0, "too_close_to_tell": 1}}, "r²SCAN against r²SCAN+rVV10": {"on_each_member's_sign": {"agree": 5, "disagree": 0, "too_close_to_tell": 1}, "on_each_pair's_order": {"agree": 14, "disagree": 0, "too_close_to_tell": 1}, "mean_difference": 0.297, "mean_absolute_difference_as_percent_of_the_mean_size": 48.9, "mean_absolute_difference_in_changes_between_members_as_percent_of_their_mean_size": 18.6}, "rev-vdW-DF2 against r²SCAN+rVV10": {"on_each_member's_sign": {"agree": 5, "disagree": 0, "too_close_to_tell": 1}, "on_each_pair's_order": {"agree": 14, "disagree": 0, "too_close_to_tell": 1}, "mean_difference": 0.0217, "mean_absolute_difference_as_percent_of_the_mean_size": 10.7, "mean_absolute_difference_in_changes_between_members_as_percent_of_their_mean_size": 12.2}, "PBE0-D3(BJ) against r²SCAN+rVV10": {"on_each_member's_sign": {"agree": 5, "disagree": 0, "too_close_to_tell": 1}, "on_each_pair's_order": {"agree": 14, "disagree": 0, "too_close_to_tell": 1}, "mean_difference": -0.0567, "mean_absolute_difference_as_percent_of_the_mean_size": 15.4, "mean_absolute_difference_in_changes_between_members_as_percent_of_their_mean_size": 12.6}}}]}